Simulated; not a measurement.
{"formula": "RhPd2Al3", "space_group": "P4/mmm", "property": "Bader charges", "method": {"name": "r²SCAN, with Bader's analysis of the density", "program": "our DFT code", "known_error": "In our tests on over 100 crystals, our DFT code's and VASP's mean charges of an element differed by 0.01 e in the median, and by about 0.3 e at most, in perchlorates, where our DFT code's match a calculation with all the electrons."}, "notes": ["Sites are numbered by element in the order of the structure's list, and are given only where an element's atoms differ by 0.05 e or more.", "A Bader charge is not an oxidation state: in a salt it's usually smaller, and in an alloy it also counts how the atoms share the space.", "Our own script averages the atoms' charges, and gives any maximum of the density on a bond between two like atoms of a non-metal or metalloid to those atoms.", "Electrons between the atoms, as in an electride, count as an atom's unless the density has a maximum there."], "values": {"mean_charges_e": {"Rh": -2.2, "Pd": -1.76, "Al": 1.91}, "charges_of_unlike_sites_e": {"Al1": 1.78, "Al2": 1.97}, "mean_basin_volumes_Å3": {"Rh": 22.3, "Pd": 21.4, "Al": 6.1}}, "structure": {"cell": {"a": 2.975, "c": 9.405}, "sites": [["Rh", "1a", 0, 0, 0], ["Pd", "2g", 0, 0, 0.3283], ["Al", "1d", 0.5, 0.5, 0.5], ["Al", "2h", 0.5, 0.5, 0.1606]], "relaxed_in": "r²SCAN", "starting_structure": "a calculated one from the Alexandria database"}, "ground_state": {"method": "r²SCAN", "program": "our DFT code", "energy_above_hull_meV_per_atom": 37, "magnetic_order": "none"}, "run_times": {"this_property": ["Our DFT code, r²SCAN single point with Bader charges (6 atoms, 1,152 k-points): 21 s on 4 vCPUs (AMD EPYC)."]}}